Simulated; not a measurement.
{"formula": "Fe2O3", "space_group": "Pbcn", "property": "Bader charges", "method": {"name": "r²SCAN+U (U = 2.5 eV on Fe), with Bader's analysis of the density", "program": "our DFT code", "known_error": "In our tests on over 100 crystals, our DFT code's and VASP's mean charges of an element differed by 0.01 e in the median, and by about 0.3 e at most, in perchlorates, where our DFT code's match a calculation with all the electrons."}, "notes": ["A Bader charge is not an oxidation state: in a salt it's usually smaller, and in an alloy it also counts how the atoms share the space.", "Our own script averages the atoms' charges, and gives any maximum of the density on a bond between two like atoms of a non-metal or metalloid to those atoms.", "The remaining notes are on the crystal's structure and ground state.", "A real form can lie above another if it is made at high pressure or temperature. DFT can also misrank two forms, as r²SCAN puts rutile above anatase, and hcp Co above bcc.", "In our tests on oxides, the gap in r²SCAN with a U missed measured ones by 0.5 eV on average, and was about as often too wide as too narrow.", "r²SCAN+U can choose the wrong magnetic order, or give one to a crystal that really has none."], "structure": {"cell": {"a": 7.423, "b": 5.07, "c": 5.242}, "sites": [["Fe", "8d", 0.113, 0.2479, 0.0274], ["O", "4c", 0, 0.9527, 0.25], ["O", "8d", 0.1538, 0.393, 0.4001]], "relaxed_in": "r²SCAN+U (U = 2.5 eV on Fe)", "starting_structure": "a calculated one from the Materials Project"}, "values": {"mean_charges_e": {"Fe": 1.91, "O": -1.27}, "mean_basin_volumes_Å3": {"Fe": 7.7, "O": 11.3}}, "ground_state": {"method": "r²SCAN+U", "program": "our DFT code", "energy_above_hull_meV_per_atom": 58, "magnetic_order": "antiferromagnetic"}, "notes_on_the_results": {"notes": ["The remaining notes are on the crystal's structure and ground state.", "The crystal lies 58 meV per atom above another structure of this formula, a measured one (COD 2101167) in space group R-3c."]}, "run_times": {"this_property": ["Our DFT code, r²SCAN+U single point with Bader charges (20 atoms, 200 k-points, spin-polarised): 49 s on 16 vCPUs (AMD EPYC)."]}}